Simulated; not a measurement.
{"formula": "NbSe2Cl2", "space_group": "P-1", "property": "point defect", "of": {"defect": "interstitial H"}, "method": {"name": "r²SCAN+rVV10 supercell at one k-point, searched from several starting structures in PBEsol, corrected for its size, and set against HSE06's band edges", "program": "VASP 6.6.1, with our DFT code for the band edges and the permittivity, and pydefect 0.10.1 for the correction", "known_error": "Hydrogen's levels were 0.07 eV from measured ones on average in eight semiconductors; formation energies were 0.5 eV off for Schottky and Frenkel pairs, nearly all in halides, and a like calculation of neutral oxygen vacancies was 0.8 eV off."}, "notes": ["Charges from +1 to −1 were calculated, in a supercell of 50 atoms whose images lie 10.3 Å apart. There, at one mean-value k-point, away from Γ, VASP relaxed 17 defect structures with PBEsol, and then, with r²SCAN+rVV10, the best at each charge that the defect held. A relaxation stops, often at its first step in the second functional, once it is predicted to gain under 4 meV more in the first or 8 meV in the second, and that gain is counted. One that runs out of steps may have up to 50 meV left. The size correction (after Kumagai and Oba) uses a static permittivity of 4.8 to 8.5 by axis.", "H₂ is taken as no richer than at 1000 K and 1 bar, and all else is at 0 K. Steam and hydrogen's other gaseous compounds are counted only as solids at 0 K, so in a crystal that hydrogen reduces easily the true formation energy is higher.", "The remaining notes are on the crystal's structure and ground state.", "The gap in r²SCAN+rVV10 is typically 20 to 30% too narrow, by our tests."], "caution": "Some of these results are doubtful; see the notes after them.", "values": {"host_band_gap_eV": 1.88, "stable_charges": [1, 0, -1], "transition_levels": [{"charges": "+1/0", "above_valence_band_eV": 0.23, "below_conduction_band_eV": 1.65}, {"charges": "0/-1", "above_valence_band_eV": 0.83, "below_conduction_band_eV": 1.05}], "formation_energy_with_fermi_level_at_valence_band_top_eV": {"+1": 1.35, "0": 1.57, "-1": 2.4}, "formation_energy_with_fermi_level_in_mid_gap_eV": 1.46, "growth_for_these_energies": {"favours_the_defect": "most", "chemical_potentials_from_elements_at_0_K_eV": {"H": -0.71}, "in_equilibrium_with": ["H₂ gas at 1000 K and 1 bar"]}, "unpaired_electrons": {"+1": 0, "0": 1, "-1": 0}, "capture_of_a_carrier": {"charge_before": 0, "captures": "electron", "zero_phonon_line_eV": 1.05, "relaxation_energy_eV": 0.3, "mean_phonon_energy_meV": 40, "huang_rhys_factor": 7.4, "classical_barrier_to_nonradiative_capture_eV": 0.47, "emission_peak_if_radiative_eV": 0.75, "emission_width_at_300_K_eV": 0.32}}, "structure": {"cell": {"a": 6.346, "b": 6.54, "c": 7.294, "alpha": 66.94, "beta": 68.6, "gamma": 60.99}, "sites": [["Nb", "2i", 0.128, 0.2427, -0.0001], ["Se", "2i", 0.0837, 0.6048, 0.6672], ["Se", "2i", 0.2684, 0.4539, 0.1455], ["Cl", "2i", 0.1594, 0.9871, 0.7836], ["Cl", "2i", 0.4229, 0.8534, 0.2175]], "relaxed_in": "r²SCAN+rVV10", "starting_structure": "a measured one from the Crystallography Open Database"}, "ground_state": {"method": "r²SCAN+rVV10", "program": "our DFT code", "energy_above_hull_meV_per_atom": 0, "magnetic_order": "none"}, "notes_on_the_results": {"notes": ["Aligned by the mean electrostatic potential, HSE06's valence-band top lies 0.35 eV below r²SCAN+rVV10's, and its conduction-band bottom 0.36 eV above r²SCAN+rVV10's, whose gap is 1.16 eV with the supercell's settings. Unless it is said below, a deep level stays put while those edges move, so its depth changes by that edge's shift.", "At a charge of +1, it has 1 Cl at 1.36 Å. At a charge of 0, with one unpaired electron and 83% of the atoms' spin on two Nb, it has 1 Se at 1.52 Å. At a charge of −1, it has 1 Se at 1.47 Å.", "At a charge of 0 the defect can capture an electron from the conduction-band bottom, which frees 1.05 eV. The atoms then move, by 2.0 amu^½ Å in mass-weighted distance, and give 0.30 eV to phonons, so the emission peaks at 0.75 eV. Of that relaxation, 0.06 eV is the correction for the cell's size, mostly for the ions' polarisation beyond it. The motion and its forces are only those within the cell. By the forces that set off that motion, the phonons' mean energy is 40 meV, and so the Huang–Rhys factor is 7.4. That makes the band 0.26 eV wide at half its height in the cold, and 0.32 eV at 300 K. The two states' parabolas cross 0.47 eV up, which is the classical barrier to capture without light. Any error in HSE06's gap passes into these energies. Stiff modes rule the phonons' mean energy, so the Huang–Rhys factor is a lower bound. The electron is taken from its band's edge, though by this method it first traps itself in this crystal, by perhaps 0.27 eV, which would lower the zero-phonon line by as much. In our tests in GaN, this method's emission peaks were 0.15 to 0.9 eV too low.", "The level (+1/0) lies inside r²SCAN's own valence band, and would leave the gap if it moved with that edge to HSE06's. Only its likeliest places were calculated, so a lower one may have been missed. Only the nearest neighbours are listed, so longer bonds may be left out."]}, "run_times": {"this_property": ["Our DFT code, r²SCAN single point, 2 runs (10 atoms): 7 s (48 k-points) and 22 s (180 k-points) on 4 vCPUs.", "Our DFT code, r²SCAN single point with band energies, 4 runs (10 atoms): from 10 s (100 k-points, bands at 4 k-points) to 38 s (48 k-points, bands at 190 k-points) on 4 vCPUs (Intel Xeon), summing to 90 s.", "Our DFT code, HSE06 single point with band energies (10 atoms, 72 k-points, bands at 3 k-points): 4.8 min on 16 vCPUs (Intel Xeon Platinum 8259CL).", "Our DFT code, r²SCAN DFPT Γ-point phonons, permittivity and Born charges with their ground state (10 atoms, 100 k-points, further k-points of its own for the field's response): 57 s on 16 vCPUs (AMD EPYC).", "pydefect, finite-size charge corrections, 19 runs: 2 to 3 s each on 4 vCPUs, summing to 40 s.", "Its runs, timed or not, include those on the perfect crystal, and any on an element, but not those behind its hull of competing phases."]}}